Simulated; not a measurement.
{"formula": "Sm2CoMnO6", "space_group": "P2_1/c", "property": "band gap and magnetic moments under pressure", "method": {"name": "r²SCAN+U (U = 2.3 eV on Co and 1.7 eV on Mn), from cells of slightly less and more volume with the shape and atoms relaxed, at 0 K", "program": "our DFT code", "known_error": "In our tests of r²SCAN on nine mostly stiff crystals without moments, the gap's dE/d ln V was on average 1.0 eV from the measured one and its dE/dP 7 meV per GPa, though a soft crystal's error per GPa can be many times that, and those tests say nothing of a magnet's slopes; none of those tests used our PAW files with 4f in the core."}, "notes": ["With 4f held in the core, the band edges are those of the other electrons, and the real crystal may have a 4f level between them.", "The remaining notes are on the crystal's structure and ground state.", "Sm is calculated as trivalent, with its 4f electrons held in the core, so their moment and levels are left out. Its PAW file is pslibrary's, regenerated with an added f projector that was set by agreement with VASP.", "Sm's empty 4f level may really lie below the conduction band, and narrow the gap.", "In our tests on oxides, the gap in r²SCAN with a U missed measured ones by 0.5 eV on average, and was about as often too wide as too narrow.", "r²SCAN+U can choose the wrong magnetic order, or give one to a crystal that really has none."], "caution": "Some of these results are doubtful; see the notes after them.", "structure": {"cell": {"a": 5.343, "b": 5.582, "c": 9.304, "beta": 124.99}, "sites": [["Sm", "4e", 0.2339, 0.0622, 0.7495], ["Co", "2a", 0, 0, 0], ["Mn", "2d", 0.5, 0, 0.5], ["O", "4e", 0.1655, 0.1932, 0.4539], ["O", "4e", 0.2601, 0.7146, 0.4497], ["O", "4e", 0.3516, 0.0264, 0.2591]], "relaxed_in": "r²SCAN+U (U = 2.3 eV on Co and 1.7 eV on Mn)", "starting_structure": "a calculated one from the Materials Project"}, "values": {"gap_slope_with_pressure_meV_per_GPa": 4.3, "gap_slope_with_log_volume_eV": -0.79, "least_direct_gap_slope_with_log_volume_eV": null, "log_moment_slope_with_log_volume": 0.22, "hydrostatic_bulk_modulus_GPa": 183}, "ground_state": {"method": "r²SCAN+U", "program": "our DFT code", "energy_above_hull_meV_per_atom": 0, "band_gap_eV": 1.76, "magnetic_order_without_4f_moments": "ferromagnetic"}, "notes_on_the_results": {"notes": ["With 2% less and more volume (steps of 0.02 in ln V), and the shape and atoms relaxed, in the same magnetic order, the pressure changes by +3.82 and −3.50 GPa, which is a bulk modulus of 183 GPa. Each 1% of volume changes a by 0.30%, b by 0.41% and c by 0.30%, and the angles too.", "The r²SCAN+U gap changes by +15 meV when squeezed and by −16 meV when stretched, so dE/d ln V is −0.79 eV and dE/dP is 4.3 meV per GPa.", "The least direct gap changes by +17 meV when squeezed and by −29 meV when stretched. Those make no single slope. The squeezed side alone gives a dE/d ln V of −0.85 eV and the stretched side −1.44, and neither counts as a result.", "The integral of the spin density's size, which is 0.64 μB per atom, changes by −0.42% when squeezed and by +0.45% when stretched, so d ln m/d ln V is 0.22. The net moment doesn't change.", "A slope of under 1 eV in the volume is within the method's error, so even its sign is unsure."]}, "run_times": {"this_property": ["Our DFT code, r²SCAN+U relaxation in a fixed cell, 9 runs (20 atoms, 180 k-points, spin-polarised): from 39 s (1 step) to 1.7 min (4 steps) on 16 vCPUs, summing to 8.1 min.", "Our DFT code, r²SCAN+U single point with band energies, 3 runs (20 atoms, 180 k-points, spin-polarised): from 18 s (bands at 70 k-points) to 54 s (bands at 80 k-points) on 16 vCPUs, summing to 97 s.", "Together these used 2.6 vCPU-hours."]}}